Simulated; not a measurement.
{"formula": "Pd2VTe4", "space_group": "C2/m", "property": "electric field gradients and quadrupole couplings", "method": {"name": "r²SCAN", "program": "our DFT code", "known_error": "In our tests on 74 crystals, none a known magnet or with a U, 83 quadrupole couplings lay typically 10% from the measured ones, but small ones can be far off, and in four salts with nearly degenerate d orbitals Fe's Mössbauer splittings were mostly 1.6 to 3 times too large."}, "notes": ["The gradients are for atoms at rest. Vzz is the tensor's principal value of largest size. A coupling is the size of eQVzz/h, for the isotope's tabulated quadrupole moment Q (Stone, IAEA, INDC(NDS)-0833, 2021). A site's number counts its element's sites in the structure's order.", "Spin–orbit coupling is left out, which can move the gradients at and beside Te. In our tests it moved some heavy elements' by next to nothing, and Bi's in Bi₂Se₃ by over half.", "The gradient at Pd is what is left of large parts that cancel. In our repeats of gradients over 0.3 × 10²¹ V/m² that passed our other checks, our DFT code's and VASP's sizes differed by over a quarter at 3 of 36 sites of Pd and 12 of 55 of Pt.", "The gradients are those of the magnetic state, whose order, uneven filling of the orbitals or slight distortion can give a site a gradient or an asymmetry that the structure's symmetry forbids. Where it makes a site's atoms differ, the largest is given. An NQR line leaves out the hyperfine field of that order, which would split it.", "The remaining notes are on the crystal's structure and ground state.", "r²SCAN can give a metal moments that are too large, or that the real one lacks, and can choose the wrong order."], "caution": "Some of these results are doubtful; see the notes after them.", "structure": {"cell": {"a": 13.248, "b": 4.109, "c": 7.056, "beta": 120.3}, "sites": [["Pd", "4i", 0.2586, 0, 0.2803], ["V", "2a", 0, 0, 0], ["Te", "4i", 0.1186, 0, 0.4516], ["Te", "4i", 0.3751, 0, 0.0423]], "relaxed_in": "r²SCAN", "starting_structure": "a calculated one from the Alexandria database"}, "values": {"sites": {"Pd": {"Vzz_1e21_V_per_m2": -0.52, "asymmetry": 0.28, "isotope": "105Pd", "quadrupole_coupling_size_MHz": 8.36, "highest_NQR_line_MHz": 2.47}, "V": {"Vzz_1e21_V_per_m2": -3.09, "asymmetry": 0.64, "Vzz_axis": "along b", "isotope": "51V", "quadrupole_coupling_size_MHz": 3.88, "highest_NQR_line_MHz": 0.795}, "Te1": {"Vzz_1e21_V_per_m2": -17.9, "asymmetry": 0.53}, "Te2": {"Vzz_1e21_V_per_m2": 15.6, "asymmetry": 0.0}}}, "ground_state": {"method": "r²SCAN", "program": "our DFT code", "energy_above_hull_meV_per_atom": 54, "magnetic_order": "antiferromagnetic"}, "notes_on_the_results": {"notes": ["By Löwdin's projections, V's d orbitals hold 3.93 electrons, and dxy + dx²−y² − (dxz + dyz)/2 − dz² is −0.20, with z along the axis of Vzz. These counts move charge from anions to cations, so they compare only between sites with like neighbours, and to about 0.03 electron. A positive imbalance makes Vzz more positive, but uneven p orbitals, which aren't counted, often outweigh it.", "At Pd, Te1 and Te2, a coarser mesh of k-points may change the gradient by up to a quarter, or by 0.04 × 10²¹ V/m² where it is small."]}, "run_times": {"this_property": ["Our DFT code, r²SCAN single point with electric field gradients, 2 runs (14 atoms, spin-polarised): 46 s (270 k-points) and 88 s (576 k-points) on 16 vCPUs (AMD EPYC).", "Our DFT code, r²SCAN single point (14 atoms, 270 k-points, spin-polarised): 64 s on 16 vCPUs (AMD EPYC).", "Together these used 53 vCPU-minutes."]}}